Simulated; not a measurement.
{"formula": "Cs2Cd3SiAs4", "space_group": "C222", "property": "refractive index and optical absorption", "method": {"name": "r²SCAN+rVV10 by independent particles, moved to HSE06's gap, without excitons, local fields, phonons or spin–orbit coupling", "program": "dft", "known_error": "In our tests on 54 crystals with direct gaps over 1.2 eV, it missed the refractive index measured below the gap by 3% on average, while Abbe numbers were about a quarter too high, and absorption near the edge was often only half the measured."}, "notes": ["The onsets share the error of HSE06's gap. In our tests on 150 semiconductors to which it gave 1 to 4 eV, HSE06 missed the measured gap by 0.3 eV on average, and was up to about 1 eV too narrow in ionic ones."], "caution": "Some of these results are doubtful; see the notes after them.", "structure": {"cell": {"a": 6.192, "b": 14.949, "c": 6.134}, "sites": [["Cs", "4k", 0.25, 0.25, 0.2304], ["Cd", "2a", 0, 0, 0], ["Cd", "2b", 0, 0.5, 0], ["Cd", "2c", 0.5, 0, 0.5], ["Si", "2d", 0, 0, 0.5], ["As", "8l", 0.2176, 0.104, 0.716]], "relaxed_in": "r²SCAN+rVV10", "starting_structure": "a calculated one, made by putting other elements into a structure from the Materials Project or the Crystallography Open Database and relaxing it with the learned potential PET-OMat"}, "values": {"refractive_index_at_long_wavelengths": 3.0, "electronic_permittivity": 8.97, "refractive_index_at_589_nm": 3.7, "refractive_index_at_589_nm_by_polarisation": {"along a": 4.01, "along b": 3.06, "along c": 3.95}, "birefringence_at_long_wavelengths": 0.327, "birefringence_at_589_nm": 0.941, "abbe_number": null, "onset_of_direct_absorption_at_1_per_μm_eV": 1.57, "onset_above_band_gap_eV": 0.57, "onset_of_direct_absorption_at_10_per_μm_eV": 2.23, "direct_absorption_at_589_nm_per_μm": 2.2, "efficiency_of_an_ideal_solar_cell_0.5_μm_thick_by_direct_absorption_percent": 22.3}, "ground_state": {"method": "r²SCAN+rVV10", "program": "dft", "energy_above_hull_meV_per_atom": 16, "magnetic_order": "none"}, "notes_on_the_results": {"notes": ["Every transition is moved up by 0.33 eV, which makes the least direct gap 1.05 eV, as in HSE06. The band gap in HSE06 is 1.00 eV, and without phonons nothing is absorbed between the two.", "The transition across r²SCAN+rVV10's least direct gap, at Γ, is weak: its Kane energy 2|p|²/m is 0.31 eV, as a mean over polarisations (0.93 along a, 0.00 along b and 0.00 along c). The first transition at that point whose mean Kane energy is 1 eV or more lies 1.15 eV higher.", "Direct absorption that is under 1 per μm, but can still matter in a thick piece, begins at the least direct gap of 1.05 eV.", "Some polarisation reaches 1 per μm at 1.16 eV, and at 1.63 eV all of them do, a spread of 0.47 eV. By axis, it is first reached at 1.61 eV along a, 1.16 eV along b and 1.63 eV along c.", "Up to 8 eV, the mean ε₂, smoothed by 0.1 eV, has a peak of 14 at 4.3 eV.", "Light of 589 nm lies above the direct gap, so the index there is the real part of a complex one, which we haven't tested and which can change fast with the wavelength. The mean index rises by 0.1003 from 656 to 486 nm, for an Abbe number of 27.0, which doesn't count, since the crystal absorbs at or near those wavelengths.", "Sunlight (AM1.5G) offers 48.3 mA/cm² above the band gap of 1.00 eV, of which a film 500 nm thick on a mirror, with no reflection at its front, absorbs 34.7 by direct transitions. With only the radiative loss of a perfect absorber with that gap, a film's efficiency would be 22.3%.", "The remaining notes are on the crystal's structure and ground state.", "At its size, the gap in r²SCAN+rVV10 is typically 20 to 40% too narrow, by our tests, and can be under half the real one."]}, "run_times": {"this_property": ["HSE06 single point with band energies (10 atoms, 75 k-points, bands at 4 k-points): 1.8 min on 16 vCPUs (Intel Xeon).", "r²SCAN+rVV10 single point with independent-particle optics (10 atoms, 120 k-points, 60-point k-mesh for the optics, 122 bands, k·p interpolation between the k-points): 1.8 min on 4 vCPUs (Intel Xeon).", "r²SCAN+rVV10 single point with independent-particle optics (10 atoms, 120 k-points, 1 k-point for the optics, 16 empty bands): 2.0 min on 4 vCPUs (Intel Xeon).", "Together these used 43 vCPU-minutes."]}}